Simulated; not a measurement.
{"formula": "Zn3As2", "space_group": "P4_2/nmc", "property": "a calculation that gave no result", "of": "the gap in a hybrid whose exact exchange follows the crystal's screening at every distance", "method": {"name": "a range-separated dielectric-dependent hybrid, starting from the crystal as relaxed in r²SCAN", "program": "dft", "in_general": "DD-RSH-CAM (Chen et al., 2018, Phys. Rev. Materials 2, 073803) has full exact exchange at short range, and at long range a share 1/ε∞, by r²SCAN. Elements beyond Ni bring spin–orbit coupling, except beside some lanthanides. Zero-point motion is omitted. On 37 semiconductors without O or Cu, at measured cells, its mean error was 0.16 eV, and plain HSE06's 0.22. Many oxides' gaps are 0.5 to 1 eV too wide. The DFT code gives the permittivity, the screening and the levels. Our own scripts fit the range, and find the band edges, taking levels between the k-mesh's points from a like hybrid of shorter range."}, "notes": ["Its times may leave out other runs that it had begun."], "structure": {"origin_choice": 2, "cell": {"a": 8.316, "c": 11.736}, "sites": [["Zn", "8g", 0.25, 0.0302, 0.136], ["Zn", "8g", 0.25, 0.5029, 0.3951], ["Zn", "8g", 0.25, 0.5285, 0.8607], ["As", "4c", 0.75, 0.25, 0.0022], ["As", "4d", 0.25, 0.25, 0.4962], ["As", "8f", 0.002, 0.998, 0.25]], "relaxed_in": "r²SCAN", "starting_structure": "a calculated one from the Materials Project"}, "notes_on_the_results": {"notes": ["The permittivity in r²SCAN didn't converge, so there is no share of exact exchange to take from it. Its last run gave 14.8 on average, which can't be trusted."]}, "run_times": {"this_calculation": ["r²SCAN DFPT permittivity and Born charges with their ground state (40 atoms, 64 k-points, 240-point k-mesh for the field's response in a reduced basis): 26 min on 32 vCPUs (AMD EPYC)."]}}